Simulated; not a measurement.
{"formula": "Ta2MoAu", "space_group": "P4/mmm", "property": "Mössbauer parameters", "of": {"nucleus": "197Au"}, "method": {"name": "r²SCAN", "program": "dft", "known_error": "Those of linear gold(I) were 11 to 38% too small, and those of square-planar gold(III) up to 1.9 mm/s off, most of all where the measured one is near zero."}, "notes": ["Spin–orbit coupling is left out, which can move the gradients at and beside Ta and Au. In our tests it moved some heavy elements' by next to nothing, and Bi's in Bi₂Se₃ by over half.", "The line was fitted to shifts from −1.47 to +2.45 mm/s, so one outside that range may be further off."], "values": {"sites": {"Au": {"isomer_shift_mm_per_s": null, "quadrupole_splitting_mm_per_s": -1.39, "Vzz_1e21_V_per_m2": -13.1, "asymmetry": 0, "Vzz_axis": "along c (towards a neighbouring Mo)"}}}, "structure": {"cell": {"a": 3.308, "c": 6.271}, "sites": [["Ta", "2g", 0, 0, 0.2346], ["Mo", "1c", 0.5, 0.5, 0], ["Au", "1d", 0.5, 0.5, 0.5]], "relaxed_in": "r²SCAN", "starting_structure": "a calculated one from the Alexandria database"}, "ground_state": {"method": "r²SCAN", "program": "dft", "energy_above_hull_meV_per_atom": 71, "magnetic_order": "none"}, "notes_on_the_results": {"notes": ["The parameters are for atoms at rest. Velocities are for the γ ray of 77.3 keV. The splitting has the sign of eQVzz, for the ground level's tabulated quadrupole moment Q of +547 mb (Stone, IAEA, INDC(NDS)-0833, 2021).", "At Au the isomer shift comes out as +4.58 mm/s.", "By Löwdin's projections in the DFT code, Au's d orbitals hold 9.46 electrons, and dxy + dx²−y² − (dxz + dyz)/2 − dz² is +0.04, with z along the axis of Vzz. These counts move charge from anions to cations, so they compare only between sites with like neighbours, and to about 0.03 electron. A positive imbalance makes Vzz more positive, but uneven p orbitals, which aren't counted, often outweigh it.", "The isomer shift is against a source in Pt, from the density at the nucleus by a straight line that is fitted to the measured shifts of 12 sites. It misses those by nearly a fifth of their range, so the shift isn't given as a value."]}, "run_times": {"this_property": ["r²SCAN single point with electric field gradients (4 atoms, 14,872 k-points): 1.9 min on 4 vCPUs (Intel Xeon).", "r²SCAN single point with electric field gradients on a coarser k-mesh as a check (4 atoms, 5,776 k-points): 77 s on 4 vCPUs (Intel Xeon).", "r²SCAN single point (4 atoms, 3,072 k-points): 39 s on 4 vCPUs (Intel Xeon).", "Together these used 15 vCPU-minutes."]}}